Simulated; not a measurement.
{"case": "Sb in place of Si at the interface of HfSi₂(010) on Si(001)", "method": "The results below are calculated by density functional theory, and not measured. Each follows the name of its functional. The learned potential PET-MAD relaxed 191 starting structures. From its lowest, undistorted sites and displacements of the best, r²SCAN in our DFT code (PAW, 500 eV, Gaussian smearing of 0.1 eV) relaxed 22 to 0.02 eV/Å on a shifted 3×3 k-mesh, and gave the listed sites' values on 6×6. The slab has a dipole correction. Its two ends are held, at the distance that PET-MAD's relaxation or else the clean cell gave, unless r²SCAN's stress across it was over 0.3 GPa and so reset that. HSE06, also in our DFT code, ran on the whole cell at r²SCAN's structures. Its value is its difference from r²SCAN on 4×4, added to r²SCAN's. Taking that on 3×3 instead moves the energies and shifts that are given by up to 0.03 eV. Band edges are the bulk crystal's in the same functional, placed in the cell by the potential at its atoms. For the lower density, only each region's lowest site, and any undistorted rival of a distorted one, were relaxed again by r²SCAN in a wider cell, with spin where they had it and values on 2×2. The meshes leave a change of under about 0.03 eV between the densities unresolved. A site has spin only where a moment is given. Nothing has spin–orbit coupling.", "check_against_measurements": "This method failed its check against measurements: r²SCAN missed 14 segregation and partition energies at silicides and germanides by 0.46 eV (root mean square), against 0.28 eV for guessing zero, though nearly all of those rest on one study each and about half weren't at equilibrium. Its shifts at the lowest site missed 22 measured changes in the effective barrier, mostly at unknown densities of dopant, by 0.26 eV, against 0.29 eV for guessing no change, and had the right sign for only 11 of the 15 that were 0.1 eV or more. No measurement tested the segregation energy from the semiconductor's interior, which site is lowest, the barriers themselves, or any value in HSE06 or at the lower density.", "numerical_checks": "In 24 cases at contacts, r²SCAN single points in VASP came within 0.08 eV of our DFT code's for one segregation energy each and any shift, and a finer k-mesh moved those by up to 0.04 eV. A longer search found no lower site for that energy but for a form of Se in Si that only a dense sheet can take. A slab thinner by a fifth moved four dopants' energies at one contact by up to 0.07 eV from the semiconductor's interior and 0.13 eV from the metal's.", "limits": "This is one ordered interface at 0 K, with one dopant atom in each cell. It has no steps, dislocations, vacancies, clusters or second phases, which can dominate a real sample, and nothing tests whether so much of the dopant would dissolve.", "interface": "Calculated figures here are r²SCAN's, unless another method is named. HfSi₂ (C49, space group Cmcm, with a = 3.66, b = 14.59 and c = 3.64 Å before straining) is laid with its (010) face on Si(001), and its [1 0 0] direction along the semiconductor's [1 1 0]. The semiconductor has r²SCAN's own lattice, and the contact is strained to fit it, by +5.3% along that direction and +5.7% across it. That leaves it under a mean tension of 8.8 GPa, which a relaxed film lacks. That stress lowers a dopant's energy inside the contact by about 0.28 eV for each 5 Å³ that it adds, and does the opposite for one that shrinks the crystal. This orientation was picked because it fits a small cell, and needn't be the one in which a real film grows. The Si ends in a plane of 4 Si, with 2 bonds between those atoms. The next plane has 4 Hf, and the one over it 4 Si. The bonds from the semiconductor to the contact, up to 1.2 times the sum of the covalent radii, are 12 Si–Hf of 2.75 to 2.96 Å and 4 Si–Si of 2.64 Å. The slab has 30 Å of the semiconductor under 15 Å of the contact. The contact's far face is held on the strained crystal's sites, and is bare. Hydrogen closes every bond of the semiconductor's far face. The learned potential PET-MAD searched over where each crystal ends and how the two lie, with single atoms of Hf and Si added or removed, and r²SCAN relaxed 7 of its lowest structures. The lowest of those was taken. Short anneals with that potential then found no lower arrangement of the same atoms. The search may have missed a lower structure, and kept only abrupt ones, so any mixing or further reaction of the two crystals is left out. The structure wasn't compared with a measured one.", "definitions": "The segregation energy is that of the cell with Sb on the lowest site found at the interface, less that with it on the lowest found in one side's interior, both in place of Si. It is negative where the dopant prefers the interface, which reaches from about 3.7 Å under the boundary to 4.6 Å over it. The boundary is the height at which Si, below, meets HfSi₂. The energies in sites count from that lowest site at the interface. Every cell is neutral and has one dopant, so in an interior too the dopants form a sheet. Its carriers can pass to the other side, 1 to 2 nm away, so that reference isn't a bulk crystal's at a set Fermi level. The shift is the doped cell's barrier for electrons less the clean cell's, from the electrostatic potential at the deep atoms of each side, so that it includes any band bending in the first 1 to 2 nm. The barrier for holes changes by as much the other way. A barrier lies between the Fermi level and a band edge of bulk Si, and is negative where the Fermi level is in that band. Sb was also tried in place of Hf or as an interstitial, with DFT only where the potential put that near the lowest. Sites that replace different atoms are compared at the chemical potentials that the crystals Si and HfSi₂ set.", "warnings": ["In r²SCAN the fit leaves HfSi₂ under a mean tension of 8.8 GPa, which can move a misfitting dopant's energy there by tenths of an eV from a relaxed film's.", "Some of these results are doubtful; see the notes after them."], "dopant_density_in_1e14_per_cm2": 1.69, "segregation_energy_eV": {"from the interior of Si": {"r2SCAN": -0.69, "HSE06": -0.87}, "from the interior of HfSi₂": {"r2SCAN": 0.14, "HSE06": 0.09}}, "electron_barrier_shift_eV": {"r2SCAN": -0.05, "HSE06": -0.05}, "lowest_site_at_the_interface": {"relaxed_in": "r2SCAN", "place": "the second atomic layer of HfSi₂", "sort": "in place of Si", "height_over_the_boundary_A": 0.4, "neighbours": "4 Hf at 2.83 Å", "replaces_atom": 102, "moved_off_that_site_A": 0.8}, "partition_energy_eV": {"inside HfSi₂ less inside Si": {"r2SCAN": -0.83, "HSE06": -0.96}}, "barriers_eV": {"r2SCAN": {"clean": {"for electrons": 0.15, "for holes": 0.63}, "doped": {"for electrons": 0.1, "for holes": 0.68}}, "HSE06": {"clean": {"for electrons": 0.28, "for holes": 0.88}, "doped": {"for electrons": 0.23, "for holes": 0.93}}}, "at_a_lower_density_in_r2SCAN": {"dopant_density_in_1e14_per_cm2": 0.42, "segregation_energy_eV": {"from the interior of Si": -0.78, "from the interior of HfSi₂": 0.03}, "electron_barrier_shift_eV": -0.01, "neighbours_at_the_interface": "4 Hf at 2.86 Å"}, "sites": [{"relaxed_in": "r2SCAN", "place": "the interior of Si", "sort": "in place of Si", "height_over_the_boundary_A": -15.8, "neighbours": "4 Si at 2.57 Å", "replaces_atom": 44, "counts_as_the_interface": false, "energy_eV": {"r2SCAN": 0.69, "HSE06": 0.87}, "raises_the_upper_ends_levels_against_the_lowers_by_eV": {"r2SCAN": 0.2}}, {"relaxed_in": "r2SCAN", "place": "the seventh atomic layer of Si", "sort": "in place of Si", "height_over_the_boundary_A": -9.0, "neighbours": "4 Si at 2.56 to 2.57 Å", "replaces_atom": 60, "counts_as_the_interface": false, "energy_eV": {"r2SCAN": 0.68}, "raises_the_upper_ends_levels_against_the_lowers_by_eV": {"r2SCAN": 0.14}}, {"relaxed_in": "r2SCAN", "place": "the third atomic layer of Si", "sort": "in place of Si", "height_over_the_boundary_A": -3.5, "neighbours": "4 Si at 2.55 to 2.62 Å", "replaces_atom": 86, "counts_as_the_interface": true, "energy_eV": {"r2SCAN": 0.45, "HSE06": 0.54}, "electron_barrier_shift_eV": {"r2SCAN": -0.2, "HSE06": -0.32}}, {"relaxed_in": "r2SCAN", "place": "the second atomic layer of Si", "sort": "in place of Si", "height_over_the_boundary_A": -2.1, "neighbours": "4 Si at 2.55 to 2.63 Å and 1 Hf at 3.01 Å", "replaces_atom": 87, "counts_as_the_interface": true, "energy_eV": {"r2SCAN": 0.45}, "electron_barrier_shift_eV": {"r2SCAN": -0.18}}, {"relaxed_in": "r2SCAN", "place": "the first atomic layer of Si", "sort": "in place of Si", "height_over_the_boundary_A": -1.2, "neighbours": "3 Si at 2.56 to 2.57 Å and 2 Hf at 2.92 Å", "replaces_atom": 88, "counts_as_the_interface": true, "energy_eV": {"r2SCAN": 0.69}, "electron_barrier_shift_eV": {"r2SCAN": -0.14}}, {"relaxed_in": "r2SCAN", "place": "the second atomic layer of HfSi₂", "sort": "in place of Si", "height_over_the_boundary_A": 0.4, "neighbours": "4 Hf at 2.83 Å", "replaces_atom": 102, "moved_off_that_site_A": 0.8, "counts_as_the_interface": true, "energy_eV": {"r2SCAN": 0.0, "HSE06": 0.0}, "electron_barrier_shift_eV": {"r2SCAN": -0.05, "HSE06": -0.05}}, {"relaxed_in": "r2SCAN", "place": "the third atomic layer of HfSi₂", "sort": "in place of Si", "height_over_the_boundary_A": 2.9, "neighbours": "2 Si at 2.89 Å and 6 Hf at 2.90 to 2.91 Å", "replaces_atom": 104, "counts_as_the_interface": true, "energy_eV": {"r2SCAN": 0.23}, "electron_barrier_shift_eV": {"r2SCAN": -0.04}}, {"relaxed_in": "r2SCAN", "place": "the interior of HfSi₂", "sort": "in place of Si", "height_over_the_boundary_A": 5.6, "neighbours": "4 Si at 2.84 to 2.85 Å and 4 Hf at 2.88 to 2.90 Å", "replaces_atom": 106, "counts_as_the_interface": false, "energy_eV": {"r2SCAN": -0.11}}, {"relaxed_in": "r2SCAN", "place": "the interior of HfSi₂", "sort": "in place of Si", "height_over_the_boundary_A": 5.6, "neighbours": "4 Si at 2.85 Å and 4 Hf at 2.88 to 2.90 Å", "replaces_atom": 105, "counts_as_the_interface": false, "energy_eV": {"r2SCAN": -0.14, "HSE06": -0.09}}], "change_in_an_electrons_potential_energy": {"about": "In r²SCAN, with the dopant on that lowest site: the median over the other atoms in slices of 4 Å, against the deep atoms of Si.", "height_over_the_boundary_A": [-29, -26, -23, -18, -14, -10, -6, -2, 2, 6, 10, 14], "eV": [0.0, 0.0, 0.0, 0.0, 0.0, 0.0, 0.0, 0.02, 0.1, 0.06, 0.05, 0.05]}, "structures": {"about": "Cartesian positions in Å, both relaxed in r²SCAN. The doped one has the lowest site at the interface, and began from PET-MAD's relaxed structure. Atoms count from 1.", "cell": [[7.6993, 0.0, 0.0], [0.0, 7.6993, 0.0], [0.0, 0.0, 60.3765]], "boundary_z": 38.54, "held_atoms": [1, 2, 9, 10, 17, 18, 25, 26, 33, 34, 35, 36, 37, 38, 39, 40, 128, 129, 136, 137, 144, 145, 152, 153], "clean": ["Si 1.606 5.770 7.875", "Si 1.954 7.694 9.160", "Si 3.875 3.845 10.519", "Si 3.838 5.770 11.879", "Si 5.763 1.921 13.240", "Si 5.766 3.845 14.601", "Si 7.691 7.695 15.962", "Si 7.691 1.921 17.324", "Si 1.605 1.920 7.875", "Si 1.954 3.845 9.160", "Si 3.875 7.695 10.519", "Si 3.838 1.921 11.879", "Si 5.763 5.770 13.240", "Si 5.766 7.695 14.601", "Si 7.691 3.845 15.962", "Si 7.691 5.770 17.323", "Si 5.456 5.770 7.874", "Si 5.803 7.695 9.159", "Si 0.025 3.845 10.519", "Si 7.687 5.770 11.879", "Si 1.913 1.921 13.239", "Si 1.916 3.845 14.601", "Si 3.841 7.695 15.962", "Si 3.841 1.921 17.324", "Si 5.455 1.921 7.874", "Si 5.804 3.845 9.159", "Si 0.025 7.695 10.519", "Si 7.687 1.920 11.879", "Si 1.913 5.770 13.240", "Si 1.916 7.695 14.601", "Si 3.841 3.845 15.962", "Si 3.841 5.770 17.323", "H 0.133 5.771 7.672", "H 2.173 5.770 6.502", "H 2.171 1.922 6.502", "H 0.132 1.921 7.674", "H 6.021 5.772 6.500", "H 3.982 5.769 7.673", "H 3.981 1.922 7.673", "H 6.020 1.919 6.500", "Si 1.917 5.771 18.685", "Si 1.917 7.695 20.046", "Si 3.842 3.846 21.408", "Si 3.842 5.771 22.770", "Si 5.767 1.921 24.130", "Si 5.767 3.845 25.492", "Si 7.692 7.698 26.854", "Si 7.692 1.921 28.219", "Si 1.918 5.771 29.572", "Si 1.918 7.691 30.938", "Si 3.843 3.849 32.299", "Si 1.916 1.921 18.685", "Si 1.917 3.846 20.046", "Si 3.842 7.695 21.408", "Si 3.842 1.921 22.769", "Si 5.767 5.771 24.132", "Si 5.767 7.697 25.493", "Si 7.692 3.844 26.854", "Si 7.692 5.771 28.212", "Si 1.918 1.922 29.582", "Si 1.918 3.852 30.938", "Si 3.843 7.694 32.299", "Si 5.766 5.771 18.685", "Si 5.766 7.695 20.046", "Si 7.691 3.846 21.408", "Si 7.691 5.771 22.770", "Si 1.917 1.921 24.130", "Si 1.917 3.845 25.492", "Si 3.842 7.698 26.854", "Si 3.843 1.921 28.219", "Si 5.768 5.771 29.572", "Si 5.768 7.691 30.938", "Si 7.693 3.850 32.299", "Si 5.766 1.921 18.685", "Si 5.767 3.846 20.046", "Si 7.691 7.695 21.408", "Si 7.692 1.921 22.769", "Si 1.917 5.771 24.132", "Si 1.918 7.697 25.493", "Si 3.842 3.844 26.854", "Si 3.843 5.771 28.212", "Si 5.768 1.922 29.582", "Si 5.768 3.852 30.938", "Si 7.693 7.694 32.299", "Si 3.843 5.771 33.668", "Si 5.768 1.922 35.003", "Si 5.768 3.859 36.389", "Si 7.693 0.765 37.524", "Si 3.843 1.922 33.651", "Si 5.768 5.772 35.034", "Si 5.768 7.685 36.388", "Si 7.693 3.079 37.524", "Si 7.693 5.772 33.668", "Si 1.919 1.922 35.003", "Si 1.919 3.859 36.389", "Si 3.843 0.765 37.524", "Si 7.693 1.922 33.651", "Si 1.918 5.772 35.034", "Si 1.919 7.685 36.388", "Si 3.843 3.078 37.524", "Hf 5.768 0.003 39.339", "Si 3.844 5.771 39.687", "Hf 3.845 3.861 42.134", "Si 5.769 5.771 41.339", "Si 3.845 5.771 44.173", "Si 5.770 3.844 44.168", "Hf 5.768 3.840 39.340", "Si 3.844 1.921 39.880", "Hf 3.845 7.681 42.134", "Si 5.769 1.922 41.441", "Si 3.845 1.922 44.180", "Si 5.769 0.000 44.168", "Hf 1.919 0.003 39.339", "Si 7.693 5.771 39.689", "Hf 7.694 3.861 42.134", "Si 1.920 5.771 41.339", "Si 7.695 5.771 44.173", "Si 1.920 3.844 44.168", "Hf 1.919 3.840 39.340", "Si 7.694 1.921 39.880", "Hf 7.694 7.681 42.134", "Si 1.920 1.922 41.441", "Si 7.695 1.922 44.180", "Si 1.920 0.000 44.168", "Hf 5.770 5.772 46.241", "Si 3.846 3.846 46.912", "Hf 3.846 1.922 49.110", "Hf 5.772 3.848 53.197", "Si 3.847 1.923 53.877", "Si 5.771 3.848 48.472", "Si 3.847 3.848 51.180", "Si 5.771 1.923 51.184", "Hf 5.770 1.922 46.235", "Si 3.846 7.697 46.912", "Hf 3.846 5.772 49.110", "Hf 5.772 7.697 53.197", "Si 3.847 5.773 53.877", "Si 5.771 7.696 48.472", "Si 3.847 7.696 51.180", "Si 5.771 5.773 51.183", "Hf 1.921 5.772 46.241", "Si 7.695 3.846 46.912", "Hf 7.696 1.922 49.110", "Hf 1.922 3.848 53.197", "Si 7.697 1.923 53.877", "Si 1.921 3.848 48.472", "Si 7.696 3.848 51.180", "Si 1.921 1.923 51.184", "Hf 1.921 1.922 46.235", "Si 7.695 7.697 46.912", "Hf 7.696 5.772 49.110", "Hf 1.922 7.697 53.197", "Si 7.697 5.773 53.877", "Si 1.921 7.696 48.472", "Si 7.696 7.696 51.180", "Si 1.921 5.773 51.183"], "doped": ["Si 1.606 5.770 7.837", "Si 1.954 7.694 9.122", "Si 3.875 3.845 10.481", "Si 3.838 5.770 11.841", "Si 5.763 1.921 13.202", "Si 5.766 3.845 14.564", "Si 7.692 7.695 15.925", "Si 7.692 1.921 17.287", "Si 1.605 1.920 7.837", "Si 1.954 3.845 9.122", "Si 3.875 7.695 10.481", "Si 3.838 1.921 11.841", "Si 5.763 5.770 13.202", "Si 5.766 7.695 14.564", "Si 7.691 3.845 15.925", "Si 7.691 5.771 17.286", "Si 5.456 5.770 7.836", "Si 5.803 7.695 9.121", "Si 0.025 3.845 10.481", "Si 7.688 5.770 11.841", "Si 1.914 1.921 13.202", "Si 1.917 3.845 14.563", "Si 3.842 7.695 15.925", "Si 3.842 1.921 17.287", "Si 5.455 1.921 7.836", "Si 5.804 3.845 9.121", "Si 0.024 7.695 10.481", "Si 7.688 1.920 11.841", "Si 1.914 5.770 13.202", "Si 1.917 7.695 14.563", "Si 3.842 3.845 15.925", "Si 3.842 5.771 17.286", "H 0.133 5.771 7.634", "H 2.173 5.770 6.464", "H 2.171 1.922 6.464", "H 0.132 1.921 7.636", "H 6.021 5.772 6.462", "H 3.982 5.769 7.635", "H 3.981 1.922 7.635", "H 6.020 1.919 6.462", "Si 1.917 5.770 18.647", "Si 1.918 7.695 20.009", "Si 3.842 3.847 21.371", "Si 3.843 5.771 22.734", "Si 5.767 1.921 24.092", "Si 5.768 3.844 25.456", "Si 7.693 7.699 26.818", "Si 7.693 1.921 28.186", "Si 1.919 5.770 29.532", "Si 1.919 7.686 30.901", "Si 3.844 3.857 32.263", "Si 1.917 1.921 18.648", "Si 1.917 3.846 20.009", "Si 3.842 7.695 21.371", "Si 3.842 1.921 22.731", "Si 5.768 5.770 24.096", "Si 5.768 7.697 25.456", "Si 7.693 3.843 26.817", "Si 7.694 5.771 28.172", "Si 1.920 1.921 29.549", "Si 1.920 3.855 30.901", "Si 3.844 7.686 32.263", "Si 5.767 5.770 18.647", "Si 5.767 7.695 20.009", "Si 7.692 3.846 21.371", "Si 7.692 5.771 22.734", "Si 1.917 1.921 24.092", "Si 1.919 3.844 25.456", "Si 3.843 7.698 26.817", "Si 3.844 1.921 28.184", "Si 5.769 5.771 29.531", "Si 5.768 7.686 30.901", "Si 7.694 3.853 32.262", "Si 5.767 1.921 18.648", "Si 5.767 3.846 20.009", "Si 7.692 7.695 21.371", "Si 7.692 1.921 22.731", "Si 1.918 5.771 24.096", "Si 1.918 7.697 25.456", "Si 3.844 3.843 26.817", "Si 3.844 5.771 28.173", "Si 5.768 1.921 29.549", "Si 5.768 3.855 30.901", "Si 7.693 7.688 32.261", "Si 3.843 5.771 33.648", "Si 5.766 1.921 34.948", "Si 5.772 3.840 36.342", "Si 7.694 0.765 37.488", "Si 3.844 1.922 33.599", "Si 5.773 5.771 35.012", "Si 5.771 7.702 36.343", "Si 7.693 3.079 37.489", "Si 7.693 5.771 33.639", "Si 1.921 1.921 34.947", "Si 1.917 3.840 36.342", "Si 3.844 0.788 37.466", "Si 7.693 1.921 33.604", "Si 1.914 5.771 35.013", "Si 1.918 7.702 36.343", "Si 3.844 3.060 37.466", "Hf 5.805 0.070 39.326", "Sb 3.843 5.774 38.918", "Hf 3.847 3.835 42.149", "Si 5.714 5.773 41.311", "Si 3.846 5.773 44.187", "Si 5.773 3.848 44.169", "Hf 5.804 3.777 39.326", "Si 3.845 1.923 39.945", "Hf 3.847 7.711 42.150", "Si 5.768 1.923 41.484", "Si 3.847 1.923 44.178", "Si 5.773 -0.002 44.169", "Hf 1.884 0.071 39.326", "Si 7.695 5.773 39.807", "Hf 7.696 3.859 42.125", "Si 1.978 5.773 41.311", "Si 7.696 5.773 44.171", "Si 1.921 3.848 44.169", "Hf 1.884 3.775 39.326", "Si 7.694 1.923 39.921", "Hf 7.696 7.687 42.125", "Si 1.925 1.923 41.484", "Si 7.696 1.923 44.182", "Si 1.921 -0.002 44.169", "Hf 5.771 5.773 46.242", "Si 3.847 3.848 46.916", "Hf 3.847 1.923 49.111", "Hf 5.772 3.848 53.197", "Si 3.847 1.923 53.877", "Si 5.773 3.848 48.475", "Si 3.847 3.847 51.181", "Si 5.771 1.923 51.185", "Hf 5.769 1.923 46.239", "Si 3.847 7.698 46.916", "Hf 3.847 5.772 49.110", "Hf 5.772 7.697 53.197", "Si 3.847 5.773 53.877", "Si 5.773 7.697 48.475", "Si 3.847 7.698 51.181", "Si 5.772 5.773 51.184", "Hf 1.922 5.773 46.243", "Si 7.696 3.847 46.914", "Hf 7.697 1.923 49.113", "Hf 1.922 3.848 53.197", "Si 7.697 1.923 53.877", "Si 1.920 3.848 48.474", "Si 7.697 3.849 51.182", "Si 1.922 1.923 51.185", "Hf 1.924 1.923 46.238", "Si 7.696 7.698 46.915", "Hf 7.697 5.773 49.111", "Hf 1.922 7.697 53.197", "Si 7.697 5.773 53.877", "Si 1.920 7.697 48.475", "Si 7.697 7.696 51.182", "Si 1.921 5.773 51.184"]}, "notes_on_the_results": {"warnings": ["On some of the other sites r²SCAN's Fermi level reaches a band edge, which limits their shifts.", "In r²SCAN Sb lies lower inside HfSi₂ than on any site that was found at the interface."]}, "run_times": ["r²SCAN relaxation in our DFT code, 23 runs (156 to 157 atoms): 195 to 452 s each on 16 vCPUs (AMD EPYC).", "search of the dopant's sites with the learned potential PET-MAD (156 atoms): 494 s on 16 vCPUs (AMD EPYC).", "r²SCAN single point in our DFT code, 24 runs (2 to 156 atoms): 3 to 583 s each on 16 vCPUs (AMD EPYC, Intel Xeon).", "run in our DFT code that needed a larger machine, 10 runs (156 to 624 atoms): 159 to 1,055 s each on 32 vCPUs (AMD EPYC, Intel Xeon).", "HSE06 single point in our DFT code, 5 runs (156 atoms): 483 to 617 s each on 60 vCPUs (Intel Xeon).", "HSE06 single point in our DFT code, 5 runs (156 atoms): 278 to 348 s each on 32 vCPUs (AMD EPYC).", "run in our DFT code that needed a larger machine, 6 runs (624 atoms): 658 to 1,620 s each on 60 vCPUs (Intel Xeon).", "r²SCAN relaxation in our DFT code, 5 runs (624 atoms): 722 to 1,170 s each on 60 vCPUs (Intel Xeon).", "r²SCAN single point in our DFT code, 5 runs (624 atoms): 341 to 715 s each on 60 vCPUs (Intel Xeon).", "r²SCAN band edges of a bulk crystal in our DFT code, 2 runs (2 atoms): 5 s each on 16 vCPUs (AMD EPYC).", "HSE06 band edges of a bulk crystal in our DFT code (2 atoms): 7 s on 16 vCPUs (AMD EPYC)."]}